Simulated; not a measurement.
{"formula": "CaAuGa", "space_group": "Pnma", "property": "Mössbauer parameters", "of": {"nucleus": "197Au"}, "method": {"name": "r²SCAN", "program": "dft", "known_error": "Those of linear gold(I) were 11 to 38% too small, and those of square-planar gold(III) up to 1.9 mm/s off, most of all where the measured one is near zero."}, "notes": ["Spin–orbit coupling is left out, which can move the gradients at and beside Au. In our tests it moved some heavy elements' by next to nothing, and Bi's in Bi₂Se₃ by over half.", "The line was fitted to shifts from −1.47 to +2.45 mm/s, so one outside that range may be further off.", "The remaining notes are on the crystal's structure and ground state.", "A real form can lie above another if it is made at high pressure or temperature. DFT can also misrank two forms, as r²SCAN puts rutile above anatase, and hcp Co above bcc."], "caution": "The crystal's structure or ground state is in some doubt; see the notes after the results.", "structure": {"cell": {"a": 7.298, "b": 4.548, "c": 7.666}, "sites": [["Ca", "4c", 0.0062, 0.25, 0.1994], ["Au", "4c", 0.2956, 0.25, 0.907], ["Ga", "4c", 0.1802, 0.25, 0.5802]], "relaxed_in": "r²SCAN", "starting_structure": "a measured one from the Crystallography Open Database"}, "values": {"sites": {"Au": {"isomer_shift_mm_per_s": null, "quadrupole_splitting_mm_per_s": 2.11, "Vzz_1e21_V_per_m2": 19.3, "asymmetry": 0.43, "Vzz_axis": "at 82° to its shortest bond (to Ga)"}}}, "ground_state": {"method": "r²SCAN", "program": "dft", "energy_above_hull_meV_per_atom": 7, "magnetic_order": "none"}, "notes_on_the_results": {"notes": ["The parameters are for atoms at rest. Velocities are for the γ ray of 77.3 keV. The splitting has the sign of eQVzz, for the ground level's tabulated quadrupole moment Q of +547 mb (Stone, IAEA, INDC(NDS)-0833, 2021).", "At Au the isomer shift comes out as +4.86 mm/s.", "By Löwdin's projections in the DFT code, Au's d orbitals hold 9.58 electrons, and dxy + dx²−y² − (dxz + dyz)/2 − dz² is −0.02, with z along the axis of Vzz. These counts move charge from anions to cations, so they compare only between sites with like neighbours, and to about 0.03 electron. A positive imbalance makes Vzz more positive, but uneven p orbitals, which aren't counted, often outweigh it.", "The isomer shift is against a source in Pt, from the density at the nucleus by a straight line that is fitted to the measured shifts of 12 sites. It misses those by nearly a fifth of their range, so the shift isn't given as a value.", "The remaining notes are on the crystal's structure and ground state.", "The crystal lies 7 meV per atom above another structure of this formula, one built by analogy with a form of AcAuGa, in space group Imm2."]}, "run_times": {"this_property": ["r²SCAN single point with electric field gradients (12 atoms, 720 k-points): 2.0 min on 4 vCPUs (Intel Xeon).", "r²SCAN single point with electric field gradients on a coarser k-mesh as a check (12 atoms, 350 k-points): 66 s on 4 vCPUs (Intel Xeon).", "r²SCAN single point (12 atoms, 350 k-points): 14 s on 16 vCPUs (AMD EPYC).", "Together these used 16 vCPU-minutes."]}}